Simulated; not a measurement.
{"formula": "NaBiPo2", "space_group": "R-3m", "property": "refractive index and optical absorption", "method": {"name": "r²SCAN+rVV10 by independent particles, moved to HSE06's gap, without excitons, local fields, phonons or spin–orbit coupling", "program": "dft", "known_error": "In our test on PbTe, whose gap spin–orbit coupling nearly closes, this method falsely made it a solar cell of 28% efficiency."}, "notes": ["If p, d or f levels of Bi and Po form a band edge, spin–orbit coupling mixes them, which can shrink the spread between polarisations.", "The onsets share the error of HSE06's gap. In our tests on 56 compounds of Tl, Pb or Bi, HSE06 without spin–orbit coupling missed the measured gap by 0.5 eV on average, and was usually too wide.", "Coordinates of k are in the reciprocal axes of the conventional cell.", "The remaining notes are on the crystal's structure and ground state.", "Nearly all the compounds of Po from which the hull is built are copies of like elements' compounds, so a missing competing phase is likelier than usual.", "Without spin–orbit coupling, the gap in r²SCAN+rVV10 of a compound of Pb, Bi or Po can be far wider than the real one, as it is in PbTe and Bi₂Te₃.", "With spin–orbit coupling a gap in r²SCAN+rVV10 is usually too narrow, so it needn't be nearer the real one than the gap without."], "caution": "Some of these results are doubtful; see the notes after them.", "values": {"refractive_index_at_long_wavelengths": 4.22, "electronic_permittivity": 17.8, "refractive_index_at_589_nm": 5.49, "refractive_index_at_589_nm_by_polarisation": {"across c": 5.7, "along c": 5.07}, "birefringence_at_long_wavelengths": 0.53, "birefringence_at_589_nm": 0.628, "abbe_number": null, "onset_of_direct_absorption_at_1_per_μm_eV": 1.04, "onset_above_band_gap_eV": 0.28, "onset_of_direct_absorption_at_10_per_μm_eV": 1.43, "direct_absorption_at_589_nm_per_μm": 39, "efficiency_of_an_ideal_solar_cell_0.5_μm_thick_by_direct_absorption_percent": 20.1}, "structure": {"cell": {"a": 4.563, "c": 23.024}, "sites": [["Na", "3a", 0, 0, 0], ["Bi", "3b", 0, 0, 0.5], ["Po", "6c", 0, 0, 0.2472]], "relaxed_in": "r²SCAN+rVV10", "starting_structure": "a guess, made by putting other elements into another crystal's structure, with its cell estimated from like compounds, by learned potentials and a fit to DFT's volumes"}, "ground_state": {"method": "r²SCAN+rVV10", "program": "dft", "energy_above_hull_meV_per_atom": 0, "magnetic_order": "none"}, "notes_on_the_results": {"notes": ["Spin–orbit coupling takes much of HSE06's gap, so this spectrum, which lacks it, may be far from the real one.", "Every transition is moved up by 0.11 eV, which makes the least direct gap 0.99 eV, as in HSE06. The band gap in HSE06 is 0.76 eV, and without phonons nothing is absorbed between the two.", "The transition across r²SCAN+rVV10's least direct gap, at the zone-boundary point k = (0, 0, 1.5), is allowed: its Kane energy 2|p|²/m is 10.04 eV, as a mean over polarisations (15 across c and 0.00 along c). That is summed over the 2 transitions within about 0.03 eV of the lowest. Another strong transition lies only 0.05 eV higher, and isn't counted.", "Some polarisation reaches 1 per μm at 1.02 eV, and at 1.18 eV all of them do, a spread of 0.16 eV. By axis, it is first reached at 1.02 eV across c and 1.18 eV along c.", "Up to 8 eV, the mean ε₂, smoothed by 0.1 eV, has peaks of 35 at 2.7 eV, 2.9 at 5.9 eV and 4.6 at 7.3 eV.", "Light of 589 nm lies above the direct gap, so the index there is the real part of a complex one, which we haven't tested and which can change fast with the wavelength. The mean index doesn't rise from 656 nm to 486, where it is 5.09 and 5.01, so it has no Abbe number.", "Sunlight (AM1.5G) offers 57.2 mA/cm² above the band gap of 0.76 eV, of which a film 500 nm thick on a mirror, with no reflection at its front, absorbs 46.1 by direct transitions. With only the radiative loss of a perfect absorber with that gap, a film's efficiency would be 20.1%.", "Spin–orbit coupling, which is left out, leaves little or no band gap, and may move the onsets too. A solar cell's efficiency could be far from this one.", "The remaining notes are on the crystal's structure and ground state.", "Spin–orbit coupling takes the ground state's density of states at the Fermi level from 0.00 to 0.06 per eV per atom."]}, "run_times": {"this_property": ["HSE06 single point with band energies (4 atoms, 108 k-points, bands at 6 k-points): 34 s on 16 vCPUs (Intel Xeon).", "r²SCAN+rVV10 single point with independent-particle optics, 2 runs (4 atoms, 256 k-points): 19 s (1 k-point for the optics, 8 empty bands) and 7.7 min (25 empty bands, k·p interpolation between the k-points) on 4 vCPUs (Intel Xeon).", "Together these used 41 vCPU-minutes."]}}